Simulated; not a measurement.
{"formula": "ScNiPdSi3", "space_group": "I4/mmm", "property": "Bader charges", "method": {"name": "r²SCAN, with Bader's analysis of the density", "program": "our DFT code", "known_error": "In our tests on over 100 crystals, our DFT code's and VASP's mean charges of an element differed by 0.01 e in the median, and by about 0.3 e at most, in perchlorates, where our DFT code's match a calculation with all the electrons."}, "notes": ["Sites are numbered by element in the order of the structure's list, and are given only where an element's atoms differ by 0.05 e or more.", "A Bader charge is not an oxidation state: in a salt it's usually smaller, and in an alloy it also counts how the atoms share the space.", "Our own script averages the atoms' charges, and gives any maximum of the density on a bond between two like atoms of a non-metal or metalloid to those atoms.", "Electrons between the atoms, as in an electride, count as an atom's unless the density has a maximum there."], "values": {"mean_charges_e": {"Sc": 1.62, "Ni": -1.24, "Pd": -0.77, "Si": 0.13}, "charges_of_unlike_sites_e": {"Si1": 0.09, "Si2": 0.15}, "mean_basin_volumes_Å3": {"Sc": 11.0, "Ni": 15.5, "Pd": 17.8, "Si": 15.1}}, "structure": {"cell": {"a": 3.853, "c": 24.167}, "sites": [["Sc", "4e", 0, 0, 0.1442], ["Ni", "4e", 0, 0, 0.4042], ["Pd", "4d", 0, 0.5, 0.25], ["Si", "4e", 0, 0, 0.3131], ["Si", "8g", 0, 0.5, 0.0488]], "relaxed_in": "r²SCAN", "starting_structure": "a calculated one, made by putting other elements into a structure from the Materials Project or the Crystallography Open Database and relaxing it with the learned potential PET-OMat"}, "ground_state": {"method": "r²SCAN", "program": "our DFT code", "energy_above_hull_meV_per_atom": 3, "magnetic_order": "none"}, "run_times": {"this_property": ["Our DFT code, r²SCAN single point with Bader charges (12 atoms, 484 k-points): 45 s on 4 vCPUs (AMD EPYC)."]}}